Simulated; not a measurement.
{"formula": "Cu2SiSe3", "space_group": "Cc", "property": "point defect", "of": {"defect": "Cu on Si's site"}, "method": {"name": "HSE06 supercell at one k-point, with the atoms held where r²SCAN left them after a search in PBEsol, and corrected for its size", "program": "VASP 6.6.1, with our DFT code for the band gap and the permittivities, and pydefect 0.10.1 for the correction", "known_error": "This sort of defect wasn't checked systematically, but donors' levels deeper than 0.1 eV were 0.3 eV from measured ones on average, and anion vacancies' 0.5 eV."}, "notes": ["Charges from +1 to −3 were calculated, in a supercell of 48 atoms whose images lie 10.2 Å apart. There, at one mean-value k-point, away from Γ, VASP relaxed 14 defect structures with PBEsol, and then, with r²SCAN, the best at each charge that the defect held. A relaxation stops, often at its first step in the second functional, once it is predicted to gain under 4 meV more in the first or 8 meV in the second, and that gain is counted. One that runs out of steps may have up to 50 meV left. The size correction (after Kumagai and Oba) uses a static permittivity of 11.2 to 13.8 by axis.", "Each charge's spin was chosen in PBEsol, at a k-point that splits degenerate levels, so a higher one may be the true one. Only the nearest neighbours are listed, so longer bonds may be left out.", "The remaining notes are on the crystal's structure and ground state.", "r²SCAN puts Cu's and Ag's filled d levels too high, so such a compound's gap is typically 0.6 to 1.1 eV too narrow, and can close."], "caution": "Some of these results are doubtful; see the notes after them.", "values": {"host_band_gap_eV": 1.4, "stable_charges": [0, -1, -2, -3], "transition_levels": [{"charges": "0/-1", "above_valence_band_eV": null, "below_conduction_band_eV": null}, {"charges": "-1/-2", "above_valence_band_eV": 0.86, "below_conduction_band_eV": 0.53}, {"charges": "-2/-3", "above_valence_band_eV": 1.32, "below_conduction_band_eV": 0.07}]}, "structure": {"cell": {"a": 6.676, "b": 11.727, "c": 6.681, "beta": 108.48}, "sites": [["Cu", "4a", 0, 0.0867, 0], ["Cu", "4a", 0.0088, 0.2548, 0.5013], ["Si", "4a", 0.0262, 0.4151, 0.0227], ["Se", "4a", 0.3828, 0.4152, 0.1217], ["Se", "4a", 0.3876, 0.0786, 0.143], ["Se", "4a", 0.3875, 0.2418, 0.6251]], "relaxed_in": "r²SCAN", "starting_structure": "a calculated one from the Materials Project"}, "ground_state": {"method": "r²SCAN", "program": "our DFT code", "energy_above_hull_meV_per_atom": 19, "magnetic_order": "none"}, "notes_on_the_results": {"notes": ["VASP then ran HSE06 on five of the defect's structures and on the perfect cell, with the atoms held. Those are the states that were stable in r²SCAN or might become so, and the hybrid hasn't tested any other charge. The valence-band top is the perfect cell's highest level, moved by r²SCAN's step from its k-point to the true top, and the gap of 1.4 eV is HSE06's by our DFT code.", "A carrier is widely spread in the hybrid. In so small a cell its exchange with itself and the size correction then make its level too deep, so that isn't settled. In our tests such acceptors came out 0.15 to 0.35 eV deeper than measured.", "A charge of +1 isn't counted, since its last carriers are probably the band's own, which only so small a cell holds near the defect.", "As the Fermi level rises through the gap, the defect's charge seems to go from +1 to 0, then −1, then −2, then −3. (+1/0) isn't settled, and came out 0.01 eV above the valence-band top and 1.39 eV below the conduction-band bottom. (0/−1) isn't settled, and came out 0.35 eV above the valence-band top and 1.05 eV below the conduction-band bottom. (−1/−2) lies 0.86 eV above the valence-band top and 0.53 eV below the conduction-band bottom. (−2/−3) lies 1.32 eV above the valence-band top and 0.07 eV below the conduction-band bottom.", "Counting from the valence-band top, the study from r²SCAN's energies, in the same gap, has (0/−1) at 0.24 eV; (−1/−2) at 0.59 eV. Not all of that study's levels are settled.", "At a charge of −3, it has 4 Se at 2.34 to 2.44 Å, where Si had 4 Se at 2.26 to 2.41 Å. At a charge of −2, with one unpaired electron and 46% of the atoms' spin on one Cu and two Se, it has 4 Se at 2.33 to 2.43 Å, where Si had 4 Se at 2.26 to 2.41 Å. At a charge of −1, with two unpaired electrons and 50% of the atoms' spin on three Cu and two Se, it has 4 Se at 2.34 to 2.43 Å, where Si had 4 Se at 2.26 to 2.41 Å. At a charge of 0, with one unpaired electron and 60% of the atoms' spin on two Se and two Cu, it has 4 Se at 2.34 to 2.42 Å, where Si had 4 Se at 2.26 to 2.41 Å. At a charge of +1, with two unpaired electrons and 40% of the atoms' spin on two Se and two Cu, it has 4 Se at 2.34 to 2.42 Å, where Si had 4 Se at 2.26 to 2.41 Å.", "At a charge of +1, 0 and −1 a carrier has a wide orbital, which in so small a cell gains up to 0.13 eV too much by exchange with itself, so it may be bound that much less.", "Where Cu has a partly filled d or f shell, its levels are less sure, since its structures and spins are r²SCAN's, and a hybrid too can misplace such a shell. That near the conduction-band bottom, and at so high a charge, (−2/−3) may not lie in the gap at all, given the error of the correction for the cell's size."]}, "run_times": {"this_property": ["Our DFT code, r²SCAN single point (12 atoms, 36 k-points): 16 s on 4 vCPUs (AMD EPYC).", "Our DFT code, HSE06 single point with band energies (12 atoms, 4×4×4 k-mesh, bands at 1 k-point): 2.0 min on 16 vCPUs (AMD EPYC).", "Our DFT code, r²SCAN single point with band energies (12 atoms, 80 k-points, bands at 4 k-points): 26 s on 4 vCPUs (AMD EPYC).", "Our DFT code, r²SCAN DFPT Γ-point phonons, permittivity and Born charges with their ground state (12 atoms, 180 k-points, 180-point k-mesh for the density and further k-points of its own for the field's response): 3.1 min on 16 vCPUs (AMD EPYC).", "pydefect, finite-size charge corrections, 19 runs: 2 to 3 s each on 4 vCPUs (AMD EPYC), summing to 48 s.", "Its runs, timed or not, include those on the perfect crystal, and the semilocal search for the defect's structures."]}}